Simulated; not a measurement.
{"formula": "Mg4NiO5", "space_group": "C2/m", "property": "magnetic ground state among collinear orders", "method": {"name": "r²SCAN+U (U = 2.4 eV on Ni)", "program": "dft", "known_error": "On oxides and halides with a U in our tests, it told rightly whether a magnet has a net moment or is an antiferromagnet in 158 of 184, missed measured ordered moments by 0.3 μB on average, and gave an order to 10 of 11 that really have none. Its competing phases and elements may have used one too. Put on one zero, their energies agreed within 0.13 meV per atom in nine of ten, but about one magnetic run in fifty ended in another state."}, "notes": ["The moments are spins alone, and a site's is that within a sphere whose radius is about 0.4 of its atom's shortest bond.", "A label such as O2 counts that element's sites, in the structure's order.", "In our tests on oxides of divalent Mn or Ni, the gap in r²SCAN with a U was mostly too narrow, by up to 1.8 eV."], "caution": "Some of these results are doubtful; see the notes after them.", "structure": {"cell": {"a": 9.839, "b": 2.972, "c": 7.266, "beta": 119.47}, "sites": [["Mg", "4i", 0.202, 0, 0.8004], ["Mg", "4i", 0.4017, 0, 0.6031], ["Ni", "2a", 0, 0, 0], ["O", "2c", 0, 0, 0.5], ["O", "4i", 0.2006, 0, 0.3014], ["O", "4i", 0.3985, 0, 0.1004]], "relaxed_in": "r²SCAN+U (U = 2.4 eV on Ni)", "starting_structure": "a calculated one from the Alexandria database"}, "values": {"magnetic_order": "ferromagnetic", "kind_of_order_is_decided_in_this_method": false, "net_moment_μB_per_formula_unit": 2.0, "magnetisation_T": 0.25, "site_moments_μB": {"Ni": 1.69, "O2": 0.04, "O3": 0.09}, "list_of_orders": [{"order": "spins opposed in none of the Ni–Ni pairs at 2.97 Å, none at 5.14 Å and half at 6.64 Å", "energy_meV_per_magnetic_atom": -0.2}, {"order": "spins opposed in none of the Ni–Ni pairs at 2.97 Å, all at 5.14 Å and all at 6.64 Å", "energy_meV_per_magnetic_atom": -0.1}, {"order": "parallel spins", "energy_meV_per_magnetic_atom": 0}, {"order": "spins opposed in none of the Ni–Ni pairs at 2.97 Å, all at 5.14 Å and half at 6.64 Å", "energy_meV_per_magnetic_atom": 0.1}, {"order": "spins opposed in all of the Ni–Ni pairs at 2.97 Å, half at 5.14 Å and half at 6.64 Å", "energy_meV_per_magnetic_atom": 5.2}]}, "ground_state": {"method": "r²SCAN+U", "program": "dft", "energy_above_hull_meV_per_atom": 6}, "notes_on_the_results": {"notes": ["By their coarse meshes of k-points, the list's energies can be several meV off.", "The magnetic order is undecided, since the lowest states are too close to rank with confidence. One of them has opposed spins and no net moment, and the values are for another.", "No state is clearly lower than this one, of those found from nine collinear starts. The list's distances and energies, per Ni, are from rougher runs with fewer k-points, on the structure relaxed from parallel spins. With the full k-points, and relaxed only where that promised a gain, the best other state lies 0.2 meV per Ni lower. That is so slight that parallel spins are shown by convention. The gap depends on the order: in r²SCAN+U and on the same k-points, another state, with opposed spins and no net moment, has a gap that is 0.05 eV wider. In the rougher runs, an opposed order at +1.6 meV per Ni has a gap in r²SCAN+U that is 0.25 eV wider than parallel spins'. The list leaves out further states, from +1.6 up."]}}